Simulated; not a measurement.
{"formula": "CaPtAl3", "space_group": "Pnma", "property": "relaxed structure and formation energy", "method": {"name": "r²SCAN", "program": "dft", "known_error": "On alloys and other crystals with few anions or none in our tests, it missed measured formation enthalpies by 0.05 eV per atom and volumes by 1.5% on average. Its competing phases and elements may have used any of our builds. Put on one zero, their energies agreed within 0.13 meV per atom in nine of ten, but about one magnetic run in fifty ended in another state."}, "notes": ["A learned potential took the relaxation's first steps, and DFT finished it. No distortion of lower symmetry was looked for, except any that an order of spins or orbitals brings, so the crystal may be unstable against one.", "The values with spin–orbit coupling rest on a further run, with no atom moved. All the others leave it out.", "The hull is built from a list of measured and predicted phases of these elements, in the same method. Most of those were relaxed by a learned potential and then loosely by DFT, which in a few left the potential's cell as it was.", "In our tests the cohesive energies of 22 transition metals missed by 0.4 eV per atom on average, and a compound carries its elements' errors in proportion.", "The states at the Fermi level are averaged over about 0.1 eV.", "A label such as Al1 counts that element's sites, in the structure's order.", "The formation energy is relative to fcc Ca, fcc Pt and fcc Al."], "structure": {"cell": {"a": 8.337, "b": 4.174, "c": 11.108}, "sites": [["Ca", "4c", 0.1847, 0.25, 0.0076], ["Pt", "4c", 0.1158, 0.25, 0.3602], ["Al", "4c", 0.0553, 0.25, 0.5857], ["Al", "4c", 0.3482, 0.25, 0.7218], ["Al", "4c", 0.3918, 0.25, 0.2812]], "relaxed_in": "r²SCAN", "before_relaxation": {"source": "a guess, made by putting other elements into a known structure and scaling its cell", "space_group": "Pnma", "cell": {"a": 8.388, "b": 4.155, "c": 11.144}, "sites": [["Ca", "4c", 0.1827, 0.25, 0.0054], ["Pt", "4c", 0.1136, 0.25, 0.358], ["Al", "4c", 0.0521, 0.25, 0.5824], ["Al", "4c", 0.3523, 0.25, 0.7254], ["Al", "4c", 0.3872, 0.25, 0.2763]]}}, "values": {"formation_energy_eV_per_atom": -0.765, "energy_above_hull_meV_per_atom": 68, "cohesive_energy_eV_per_atom": 4.47, "band_gap_eV": 0.0, "states_at_fermi_level_per_eV_per_atom": 0.28, "unenhanced_sommerfeld_coefficient_mJ_per_K2_per_mol_of_atoms": 0.66, "density_g_per_cm3": 5.43, "volume_Å3_per_atom": 19.33, "magnetic_order": "none", "formation_energy_with_spin_orbit_eV_per_atom": -0.761, "band_gap_with_spin_orbit_eV": 0.0, "states_at_fermi_level_with_spin_orbit_per_eV_per_atom": 0.28, "dimensions_of_bonding": 3, "is_polar": false, "nearest_neighbours_Å": {"Pt–Al": 2.44, "Ca–Pt": 3.13}, "neighbours": {"Ca": "2 Pt at 3.13 Å, 11 Al at 3.13 to 3.79 Å and 2 Ca at 3.72 Å", "Pt": "7 Al at 2.44 to 2.61 Å and 2 Ca at 3.13 Å", "Al1": "3 Pt (1 at 2.56 and 2 at 2.60 Å), 6 Al at 2.75 to 3.04 Å and 3 Ca (2 at 3.13 and 1 at 3.26 Å) [distorted cuboctahedron]", "Al2": "2 Pt at 2.61 Å, 6 Al at 2.75 to 3.01 Å and 4 Ca (2 at 3.18, 1 at 3.45 and 1 at 3.79 Å)", "Al3": "2 Pt at 2.44 and 2.46 Å (161° apart), 6 Al (2 at 2.97, 2 at 3.01 and 2 at 3.04 Å) and 4 Ca (2 at 3.33, 1 at 3.39 and 1 at 3.50 Å) [distorted cuboctahedron]"}, "lowest_mixture_of_other_formulas": [{"formula": "Ca2Pt3Al9", "space_group": "Cmcm", "share_of_atoms": 0.7, "formation_energy_eV_per_atom": -0.869}, {"formula": "Ca2PtAl3", "space_group": "P6_3/mmc", "share_of_atoms": 0.3, "formation_energy_eV_per_atom": -0.747, "structure_is_from": "Alexandria"}], "energy_above_that_mixture_meV_per_atom": 68}, "notes_on_the_results": {"notes": ["Another structure of this formula, one built by analogy with a form of CaPtGa₃, in space group I4mm, lies 18 meV per atom above the crystal.", "No moments survive from a start with parallel spins."]}, "run_times": {"relaxation_and_ground_state": ["The learned potential PET-MAD, first guess at the structure, which DFT may not use (20 atoms): 13 s on 4 vCPUs (AMD EPYC).", "r²SCAN single point, 2 runs (20 atoms): 22 s (108 k-points, light settings) and 34 s (30 k-points, spin-polarised) on 4 vCPUs (Intel Xeon).", "r²SCAN single point, 2 runs (20 atoms): 18 s (108 k-points, spin-polarised, light settings) and 21 s (240 k-points) on 16 vCPUs (Intel Xeon).", "r²SCAN relaxation (20 atoms, 120 k-points, 5 steps): 18 s on 16 vCPUs (Intel Xeon).", "r²SCAN single point with band energies (20 atoms, 120 k-points, bands at 138 k-points): 23 s on 16 vCPUs (Intel Xeon).", "r²SCAN single point with density of states (20 atoms, 72 k-points, 576-point k-mesh for the density of states): 17 s on 16 vCPUs (Intel Xeon).", "r²SCAN+SOC single point with density of states (20 atoms, 72 k-points, 576-point k-mesh for the density of states): 82 s on 16 vCPUs (Intel Xeon).", "Together these used 52 vCPU-minutes."]}}